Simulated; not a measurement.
{"material": "amorphous Sb₇Se₈₄S₉", "family": "selector and phase-change alloys", "design": {"base": "Se", "second": "Sb", "second_percent": 7, "third": "S", "third_percent": 9, "fourth": null, "fourth_percent": 0}, "nominal_atomic_percent": {"S": 9.0, "Sb": 7.0, "Se": 84.0}, "method": "One cell of this glass. A learned potential (a NEP) made a melt of about 100 atoms at 1400 K. The DFT code then cooled it on r²SCAN+rVV10's own forces, from 1200 to 300 K at 14 K/ps under 0.3 GPa, at Γ, with large-core PAW datasets, a cutoff of 300 eV, a smearing of 0.15 eV, steps of 7 fs and a loose convergence of the electrons. It then relaxed the atoms and the volume at 0 K, with its usual datasets. One cell's values scatter about the glass's. The load was chosen to bring six trial glasses near their measured densities when a learned potential cooled them. So fast a quench leaves more disorder than a real glass has, and the composition may really crystallise or unmix. The DFT code calculated the cells in r²SCAN+rVV10 at Γ, without spin. A cell counts as relaxed if no force is over 0.15 eV/Å. A learned potential proposes how the ions follow a strain or a field, and directions in which it slides are pinned. That can leave one cell's modulus a fifth too high. The moduli are Voigt's averages, an upper bound. Neighbours are counted within 0.4 Å of the sum of their covalent radii but not across four-membered rings, and their means are over the atoms. The mean bond length averages each kind of bond's median. The formation energy is from the elements' crystals, in the same build and at the same cutoff but on their own k-meshes, with no correction. The electrons' responses are plain r²SCAN's. ε∞ and the Born charges are by perturbation theory, on a shifted 2×2×2 mesh. The spectrum is the DFT code's, of independent electrons on a 2×2×2 mesh, with the empty bands raised by HSE06's shift. Tauc's line is fitted where α is 100,000 to 400,000 per cm. The index is at 1550 nm, from that spectrum alone. The index leaves out the defects' absorption, below the Tauc gap or under 0.25 eV in r²SCAN. From that cut up to the foot of the range of Tauc's fit, or to 0.2 eV above the cut if that is higher, ε₂ is capped by a curve of Tauc's form, (1 − cut/E)², which is scaled to meet the spectrum there, so that ε₂ falls to zero with no step. That shape is a choice. The cut, and the share of ε₂ that the cap keeps, are the whole glass's. A nearly gapless cell's index can be a fifth from the others'. In plain r²SCAN this cell's gap is 1.46 eV at Γ, but 1.41 eV on the spectrum's mesh, so a gap at Γ overstates its band gap.", "check_against_measurements": "None of these values has been checked against measurements.", "atoms_in_the_cell": {"S": 9, "Sb": 6, "Se": 82}, "density_g_per_cm3": 4.029, "youngs_modulus_gpa": null, "mean_coordination": 2.062, "mean_bond_length_angstrom": 2.374, "formation_energy_ev_per_atom": 0.054, "static_dielectric_constant": 7.847, "refractive_index": 2.535, "tauc_gap_ev": null, "bulk_modulus_gpa": null, "shear_modulus_gpa": null, "electronic_dielectric_constant": 6.554, "hse06_gap_between_levels_at_gamma_ev": 2.044, "failures": [], "structure_relaxed_by_dft": {"cubic_cell_side_angstrom": 14.564, "positions_angstrom": {"S": [[12.981, 11.172, 12.21], [5.641, 13.45, 9.662], [12.759, 5.22, 8.346], [9.9, 4.016, 8.976], [12.479, 6.721, 7.017], [1.337, 7.158, 3.048], [7.916, 11.77, 4.765], [10.624, 11.227, 2.469], [11.377, 5.288, 11.818]], "Sb": [[13.613, 2.504, 0.292], [0.668, 5.678, 4.879], [0.863, 11.249, 5.417], [3.038, 12.593, 0.731], [9.199, 10.769, 6.661], [10.712, 12.083, 11.996]], "Se": [[9.785, 1.191, 6.867], [9.641, 4.54, 3.583], [11.375, 12.18, 6.312], [11.321, 14.325, 13.209], [14.1, 12.121, 0.939], [6.364, 3.951, 13.363], [12.081, 1.087, 7.347], [0.464, 3.578, 3.32], [12.41, 8.819, 1.048], [4.046, 4.905, 6.705], [13.251, 10.51, 4.176], [10.063, 8.683, 5.364], [9.661, 10.666, 0.378], [9.475, 3.52, 6.868], [4.333, 4.814, 4.398], [10.647, 6.336, 13.586], [11.406, 3.083, 12.123], [9.447, 12.724, 3.436], [13.404, 5.098, 0.831], [8.807, 0.988, 10.243], [6.002, 4.075, 7.822], [8.154, 3.336, 10.122], [5.671, 13.429, 3.149], [4.59, 4.199, 0.298], [3.848, 4.497, 10.715], [9.918, 9.023, 9.756], [10.604, 1.094, 2.734], [4.959, 6.293, 1.312], [10.802, 3.276, 1.941], [0.397, 13.731, 7.893], [12.119, 8.336, 10.219], [14.372, 0.346, 9.877], [7.202, 11.885, 9.845], [13.74, 2.711, 12.287], [12.392, 9.038, 12.458], [7.667, 11.779, 0.427], [2.773, 10.322, 3.83], [0.6, 6.029, 12.257], [9.051, 7.032, 6.713], [9.216, 0.347, 14.033], [1.623, 2.234, 0.688], [3.019, 8.057, 4.248], [3.483, 7.855, 0.362], [2.284, 11.008, 9.676], [7.564, 9.035, 2.857], [12.038, 11.515, 8.47], [6.281, 9.871, 9.183], [3.914, 2.59, 3.686], [12.719, 0.538, 3.655], [6.171, 10.046, 1.327], [4.243, 13.307, 5.008], [1.201, 3.284, 8.037], [1.982, 13.641, 13.157], [4.822, 2.795, 9.396], [2.548, 12.97, 8.423], [6.425, 0.029, 7.892], [0.893, 5.881, 0.026], [5.746, 5.474, 11.699], [3.355, 8.139, 11.272], [2.525, 1.368, 13.275], [14.154, 9.883, 2.01], [11.328, 13.374, 9.785], [6.036, 10.046, 6.787], [7.078, 6.549, 5.628], [1.823, 2.137, 4.608], [8.749, 7.416, 1.591], [8.492, 7.303, 12.792], [4.478, 9.019, 13.153], [2.548, 9.297, 8.086], [12.646, 5.965, 4.92], [7.813, 0.073, 12.11], [0.518, 9.177, 6.92], [0.357, 5.287, 8.904], [5.301, 7.823, 6.676], [4.573, 0.008, 1.382], [8.639, 7.153, 10.509], [1.02, 13.284, 2.288], [1.057, 8.291, 11.772], [4.685, 0.576, 6.446], [1.581, 1.886, 9.869], [12.995, 2.056, 5.411], [7.893, 5.316, 2.242]]}}, "notes_on_the_results": {"why_null": "Values of tauc_gap_ev that aren't known to be sound are left out. Values of youngs_modulus_gpa, bulk_modulus_gpa and shear_modulus_gpa that aren't known to be sound are left out."}, "run_times": ["melt and quench on a learned NEP in LAMMPS, and an anneal on PET-MAD-S 1.6, of which only 4 hot melts are used here, 6 runs (97 to 103 atoms): 910 to 1,415 s each on 4 vCPUs (AMD EPYC).", "r²SCAN+rVV10 dynamics in the DFT code, for one of a quench's four stages, 16 runs (97 to 103 atoms): 248 to 455 s each on one H100.", "r²SCAN+rVV10 relaxation, 4 runs (97 to 103 atoms): 298 to 697 s each on 8 vCPUs (Intel Xeon).", "r²SCAN optical spectrum and HSE06 levels in the DFT code, 4 runs (97 to 103 atoms): 260 to 391 s each on 16 vCPUs (AMD EPYC, Intel Xeon).", "r²SCAN+rVV10 elastic constants in the DFT code, with the ions' moves proposed by the learned potential PET-MAD-S 1.6, 4 runs (97 to 103 atoms): 219 to 288 s each on 16 vCPUs (AMD EPYC, Intel Xeon).", "r²SCAN response to a field in the DFT code, 4 runs (97 to 103 atoms): 21 to 24 s each on one H100.", "r²SCAN+rVV10 force constants in the DFT code, along moves proposed by the learned potential PET-MAD-S 1.6, 4 runs (97 to 103 atoms): 161 to 196 s each on 16 vCPUs (AMD EPYC, Intel Xeon)."]}